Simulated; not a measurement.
{"formula": "CaAu4Al4", "space_group": "P4_2/nmc", "property": "optical response and colour of a metal", "method": {"name": "r²SCAN", "program": "dft", "known_error": "In our tests on 21 metals, its reflectance near 633 nm missed the measured one by 4 percentage points in the median, but by 19 to 28 in copper, TiN and AuAl₂, and in an earlier test by 38 in VN."}, "notes": ["The spectrum is that of independent particles, without local fields or spin–orbit coupling. The free electrons' damping isn't calculated, but taken as 0.1 eV. The transitions between bands are smeared by 0.1 eV, and their lifetimes, which would smooth peaks and dips, are left out.", "A reflectance is a flat surface's at normal incidence, and the colour is that of its mirror reflection in daylight. They and ε are means over polarisations. The film is free-standing and has that mean ε, and the sunlight is AM1.5G. The sphere is far smaller than the wavelength, and a value for a range is a mean over photon energy.", "r²SCAN puts the filled d bands of Au too high, so any transitions from them begin too low, in a true metal by some tenths of an eV.", "The lowest plasmon is taken as the first energy at which ε₁ rises through zero with an ε₂ under 2, or under 5 if that zero is sharp. The strongest peak of energy loss can lie far higher. Over 8 eV ε₁ often grazes zero, so the plasmon can be many eV wide, and another zero could have counted. Its energy hasn't been tested against measurement."], "structure": {"origin_choice": 2, "cell": {"a": 6.324, "c": 8.654}, "sites": [["Ca", "2a", 0.75, 0.25, 0.75], ["Au", "8g", 0.25, 0.0297, 0.5559], ["Al", "8g", 0.25, 0.0167, 0.8539]], "relaxed_in": "r²SCAN", "starting_structure": "a calculated one from the Alexandria database"}, "values": {"unscreened_plasma_energy_of_free_electrons_eV": 4.81, "least_unscreened_plasma_energy_over_polarisations_eV": 3.43, "polarisation_of_plasmon_and_onset": "across c", "lowest_plasmon_eV": 12.37, "interband_onset_eV": null, "reflectance_percent": {"450 nm": 59, "550 nm": 65, "633 nm": 66, "650 nm": 66}, "permittivity_at_633_nm": {"ε1": -11, "ε2": 20}, "interband_ε2": {"0.5 eV": 91, "0.75 eV": 63, "1 eV": 44, "1.25 eV": 35, "1.5 eV": 23, "2 eV": 19, "3 eV": 12, "5 eV": 4.8}, "plasmonic_quality_−ε1/ε2_at_633_nm": 0.55, "colour_CIELAB": {"L*": 84, "a*": 1, "b*": 5, "C*": 5}, "sunlight_absorbed_by_an_opaque_piece_percent": 31, "daylight_through_a_10_nm_film_percent": 26, "width_of_hyperbolic_range_eV": 0.0, "absorption_of_a_small_sphere_in_water_um2_per_um3": {"400 to 700 nm": 17, "700 to 1350 nm": 3.9}, "mean_interband_ε2_from_800_to_2500_nm": 47}, "ground_state": {"method": "r²SCAN", "program": "dft", "energy_above_hull_meV_per_atom": 73, "magnetic_order": "none"}, "notes_on_the_results": {"notes": ["The free electrons' plasma energy is 4.81 eV (5.4 across c and 3.4 along c). The plasmon is given for light polarised across c, where the crystal conducts best. That polarisation's ε₁ first rises through zero at 8.15 eV, but with an ε₂ of 2.5 that is too damped to count as a plasmon. With such a loss a zero counts only if its width is under a fifth of its energy, and this one's width is more than that energy. The lowest zero that is sharp, or has little loss, is the plasmon at 12.37 eV.", "For light polarised across c, the ε₂ of the transitions between bands is already over 1 at 0.3 eV, the lowest energy that is looked at, so no onset is given. A clear window, in which it stays under 1 just above the plasmon, is looked for only where the plasmon lies under 5 eV.", "The absorption of a small sphere of it in water has no strong, clear peak between 0.5 and 5 eV, but rises to 111 μm² per μm³ by 5 eV. The sphere's plasmon needs ε₁ near −3.5 and a small ε₂.", "From 2.50 eV to 2.64 eV, ε₁ is negative for one polarisation and positive for another, and that is the widest of several such stretches. But to count as hyperbolic it has to be larger in size than ε₂ in both, and no such range is 0.05 eV wide. Within that stretch it comes nearest at 2.56 eV, where ε is −8.6 + 12i across c and 0.67 + 15i along c."]}, "run_times": {"this_property": ["r²SCAN single point with independent-particle optics (18 atoms, 245 k-points, 210 bands, k·p interpolation between the k-points): 2.5 min on 4 vCPUs (AMD EPYC)."]}}